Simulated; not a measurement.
{"formula": "Cs2AgAl3F12", "space_group": "R-3m", "property": "relaxed structure and formation energy", "method": {"name": "r²SCAN", "program": "dft", "known_error": "On oxides and halides in our tests, it missed measured formation enthalpies by 0.07 eV per atom and volumes by 1% on average. Its competing phases and elements may have used any of our builds. Put on one zero, their energies agreed within 0.13 meV per atom in nine of ten, but about one magnetic run in fifty ended in another state."}, "notes": ["A learned potential took the relaxation's first steps, and DFT finished it. No distortion of lower symmetry was looked for, except any that an order of spins or orbitals brings, so the crystal may be unstable against one.", "The hull is built from a list of measured and predicted phases of these elements, in the same method. Most of those were relaxed by a learned potential and then loosely by DFT, which in a few left the potential's cell as it was.", "In our tests the cohesive energies of 22 transition metals missed by 0.4 eV per atom on average, and a compound carries its elements' errors in proportion.", "A label such as F1 counts that element's sites, in the structure's order.", "The formation energy is relative to bcc Cs, fcc Ag, fcc Al and F₂ molecules.", "Our list of phases has no other structure of this formula, so none was compared.", "r²SCAN puts Cu's and Ag's filled d levels too high, so such a compound's gap is typically 1 to 2 eV too narrow, and can close."], "structure": {"cell": {"a": 7.039, "c": 18.521}, "sites": [["Cs", "6c", 0, 0, 0.382], ["Ag", "3a", 0, 0, 0], ["Al", "9d", 0.5, 0, 0.5], ["F", "18h", 0.1248, 0.8752, 0.1648], ["F", "18h", 0.1632, 0.8368, 0.7382]], "relaxed_in": "r²SCAN", "before_relaxation": {"source": "a calculated one from the Alexandria database", "space_group": "R-3m", "cell": {"a": 7.15, "c": 18.911}, "sites": [["Cs", "6c", 0, 0, 0.3794], ["Ag", "3a", 0, 0, 0], ["Al", "9d", 0.5, 0, 0.5], ["F", "18h", 0.1248, 0.8752, 0.1656], ["F", "18h", 0.1644, 0.8356, 0.7391]]}}, "values": {"formation_energy_eV_per_atom": -3.45, "energy_above_hull_meV_per_atom": 0, "cohesive_energy_eV_per_atom": 4.87, "band_gap_eV": 4.27, "gap_is_direct": false, "least_direct_gap_eV": 4.29, "density_g_per_cm3": 4.28, "volume_Å3_per_atom": 14.72, "magnetic_order": "none", "dimensions_of_bonding": 3, "is_polar": false, "nearest_neighbours_Å": {"Al–F": 1.76, "Ag–F": 2.46, "Cs–F": 2.99}, "neighbours": {"Cs": "15 F at 2.99 to 3.55 Å", "Ag": "6 F at 2.46 Å [AgF₆ octahedron, angles 86 to 94°]", "Al": "6 F (2 at 1.76 and 4 at 1.83 Å) [AlF₆ octahedron]", "F1": "2 Al at 1.83 Å (148° apart) and 2 Cs at 3.33 and 3.38 Å", "F2": "1 Al at 1.76 Å, 1 Ag at 2.46 Å (Al–F–Ag 121°) and 3 Cs (1 at 2.99 and 2 at 3.55 Å)"}, "shortest_distances_of_other_pairs_Å": {"Al–Al": 3.52, "Ag–Al": 3.7}, "lowest_mixture_of_other_formulas": [{"formula": "CsAlF4", "space_group": "P-62m", "share_of_atoms": 0.667, "formation_energy_eV_per_atom": -3.653, "structure_is_from": "the Materials Project"}, {"formula": "Ag2AlF5", "space_group": "Immm", "share_of_atoms": 0.222, "formation_energy_eV_per_atom": -2.545, "structure_is_from": "Alexandria"}, {"formula": "AlF3", "space_group": "R-3c", "share_of_atoms": 0.111, "formation_energy_eV_per_atom": -3.87, "structure_is_from": "the Materials Project"}], "energy_above_that_mixture_meV_per_atom": -19}, "notes_on_the_results": {"notes": ["Through its 6 F, Ag shares corners with 6 Al. Through its 6 F, Al shares corners with 2 Ag and 4 Al (Al–F–Al 148°). That count leaves out Cs.", "The relaxed crystal is itself among the listed phases, one from Alexandria.", "No moments survive from a start with parallel spins.", "The band gap is indirect, from the zone-boundary point k = (0, 0, 1.5) to Γ. The least direct gap lies at Γ. Here k is in the reciprocal axes of the conventional cell."]}, "run_times": {"relaxation_and_ground_state": ["The learned potential PET-MAD, first guess at the structure, which DFT may not use (18 atoms): 12 s on 4 vCPUs (AMD EPYC).", "r²SCAN single point, 2 runs (18 atoms): 9 s (162 k-points) and 13 s (50 k-points, spin-polarised) on 4 vCPUs.", "r²SCAN relaxation (18 atoms, 50 k-points, 5 steps): 12 s on 4 vCPUs (Intel Xeon).", "r²SCAN single point with band energies, 2 runs (18 atoms, 50 k-points): 7 s (bands at 6 k-points) and 9 s (bands at 32 k-points) on 4 vCPUs (AMD EPYC).", "Together these used 4.1 vCPU-minutes."]}}